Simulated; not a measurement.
{"title": "SiH₃CH₃(g) → SiH₂CH₃* + H*, at the two atoms of one dimer (bare Si and bare Ge) on Si₀.₅Ge₀.₅(001)-2×1, strained to the lattice of Si (−2.0%)", "sort": "dissociative adsorption", "process": "epitaxy on Si₀.₅Ge₀.₅ from the vapour, or its doping, pretreatment or contamination", "equation": "SiH₃CH₃(g) → SiH₂CH₃* + H*", "surface": "Si₀.₅Ge₀.₅(001)-2×1, strained to the lattice of Si (−2.0%): rows of dimers, eight to a cell. It is clean. The site is the two atoms of one dimer (Si and Ge), which are bare. In the equation, * marks a group on the surface.", "molecules": ["methylsilane"], "series": [{"series": "dissociative adsorption, as the crystal changes (reaction: SiH₃CH₃(g) → SiH₂CH₃* + H*; face: (001)-2×1; cover of the other sites: none; strain: that of growth on Si; at the two atoms of one dimer (bare Si and bare Ge))", "what_changes": "the crystal", "here": "Si₀.₅Ge₀.₅"}, {"series": "dissociative adsorption, as the site's atoms change (reaction: SiH₃CH₃(g) → SiH₂CH₃* + H*; crystal: Si₀.₅Ge₀.₅; face: (001)-2×1; cover of the other sites: none; site: the two atoms of one dimer; strain: that of growth on Si)", "what_changes": "the site's atoms", "here": "at the two atoms of one dimer (bare Si and bare Ge)"}, {"series": "dissociative adsorption, as the reaction changes (crystal: Si₀.₅Ge₀.₅; face: (001)-2×1; cover of the other sites: none; strain: that of growth on Si; at the two atoms of one dimer (bare Si and bare Ge))", "what_changes": "the reaction", "here": "SiH₃CH₃(g) → SiH₂CH₃* + H*"}], "method": {"slab": "The slab has 7 atomic layers, and was built, before its strain, at the weighted mean of the r²SCAN+rVV10 lattice constants of Si and Ge. Its atoms are in one fixed random arrangement, apart from the site's, and other arrangements would give other values. Its lowest two layers are held, as is the underside's ending of H. The top's reconstruction and cover were chosen, and weren't tested against others. For this record DFT relaxed all but the 64 held atoms of the slab's 144 (Ge₅₆Si₅₆H₃₂), in a periodic cell of 15.37 by 15.37 Å at 90° (2.36 nm²) that is 27.5 Å high.", "dft": "Plane-wave PAW DFT in our DFT code, with a cutoff of 510 eV (around which the plane waves fade out), the single k-point (0.25, 0.25), Gaussian smearing of 0.02 eV and a dipole correction. Each gas is one molecule in a box, at the same cutoff. Structures were converged on r²SCAN+rVV10's own forces, to 0.03 eV/Å unless a doubt says otherwise, by our optimiser, in which a learned potential only chooses the next point. Each energy is then a single point with a search for lower electronic states, magnetic ones included. The values in HSE06-D3(BJ), rev-vdW-DF2 and RPBE are such single points on r²SCAN+rVV10's structures, and not those methods' own minima or saddles. RPBE has no dispersion term, so can put a state that dispersion binds, as it does a large adsorbed molecule, far too high.", "search": "Paths were searched with the potential PET-MAD (PET-MAD-S 1.6, learned from r²SCAN without spin), with D3(BJ) added. From 2 choices of reacting atoms it relaxed 208 poses with the bonds half made, tried to climb from 27 of them to saddles, and drove the bonds from 52 other starts, and found 20 paths, repeats included. The choices were of these sorts: SiH₂CH₃ goes to the Si atom and H to the Ge atom; SiH₂CH₃ goes to the Ge atom and H to the Si atom. Some of those tries were on this slab with its other bare atoms of group IV capped by H, since the potential can let them catch the fragments. A saddle from there was only a first guess on the bare slab. 3 of the lowest paths were then tried in DFT. The record gives one that runs downhill from the gas if there is one, and otherwise the lowest, preferring those without side reactions. Each saddle has a negative curvature in DFT, and was followed down on both sides. A lower path, or another reaction altogether, may exist. Any barrier between the gas and the path's start wasn't searched for in DFT.", "zero_point_terms": "They are harmonic, from the vibrations of 14 atoms at and around the reacting bonds, with all the others held. Each is for r²SCAN+rVV10's own states, and needn't suit a method whose value is between others.", "warnings": "The optimiser's points go through the program's interface for dynamics, which can warn of a trajectory's energy whenever the search jumps to an unrelated structure. A real change of electronic state at a given structure shows against its single point, and is then listed as a doubt."}, "known_errors": ["This sort of step missed our check against measurements. Against 3 measured activation energies of hydrides' and HCl's sticking on Si(001) and Ge(001), with zero-point terms added and the lowest of our mechanisms for each, r²SCAN+rVV10 was off by 0.33 eV on average (98% of their mean size), and too low in each. On the same structures the error was 0.26 eV (77%) in HSE06-D3(BJ), 0.21 eV (62%) in rev-vdW-DF2, 0.19 eV (57%) in RPBE. An apparent activation energy of sticking is only a rough measure of the saddle's energy from the gas.", "In 94 random steps of this kind, a second search with two to four times the tries found a path more than 0.1 eV lower, or one with no barrier, in 6, where barriers averaged 1.0 eV. Six slower ones hadn't ended, and neither search can find a mechanism that wasn't among its routes.", "On our structures, mostly of non-metals, VASP's single points repeated 133 of r²SCAN+rVV10's barriers to 0.008 eV on average (1% of their mean size), and 159 reaction energies to 0.012 eV (1%). A finer k-mesh moved such values by under 0.01 eV on average (under 1%), and by 0.17 eV at most.", "Energies are electronic ones, extrapolated to no smearing, with no zero-point, thermal or entropy terms and no spin–orbit coupling. They hold for this slab and coverage, and the slab's size wasn't varied for this case."], "reacting_bonds": {"site_and_mechanism": "SiH₂CH₃ goes to the Ge atom and H to the Si atom", "bonds_to_form": ["Si145–Ge12", "H150–Si11"], "bonds_to_break": ["Si145–H150"]}, "outcome": "One saddle was found on the path.", "values": [{"quantity": "barrier", "definition": "The energy of the saddle less that of the adsorbed complex. The path itself starts 0.09 eV above the latter, and no barrier between those two was calculated.", "eV": {"r²SCAN+rVV10": 0.47, "HSE06-D3(BJ)": 0.51, "rev-vdW-DF2": 0.49, "RPBE": 0.33}, "agreement": "The slab's 3 methods with dispersion span 0.04 eV, or 9% of r²SCAN+rVV10's value.", "zero_point_term_to_add_eV": {"r²SCAN+rVV10": -0.03}}, {"quantity": "saddle's energy from the gas", "definition": "The energy of the saddle less that of the reactants apart. It's negative where the saddle lies below the gas's level.", "eV": {"r²SCAN+rVV10": -0.2, "HSE06-D3(BJ)": -0.28, "rev-vdW-DF2": -0.08, "RPBE": 0.43}, "agreement": "The slab's 3 methods with dispersion agree on the sign, and span 0.20 eV, or 100% of r²SCAN+rVV10's value. RPBE, without dispersion, has the opposite sign to r²SCAN+rVV10.", "zero_point_term_to_add_eV": {"r²SCAN+rVV10": 0.0}}, {"quantity": "reverse barrier", "definition": "The energy of the saddle less that of the path's end.", "eV": {"r²SCAN+rVV10": 1.74, "HSE06-D3(BJ)": 1.74, "rev-vdW-DF2": 1.51, "RPBE": 1.56}, "agreement": "The slab's 3 methods with dispersion span 0.23 eV, or 13% of r²SCAN+rVV10's value.", "zero_point_term_to_add_eV": {"r²SCAN+rVV10": -0.04}}, {"quantity": "largest rise", "definition": "Each method's own largest rise from one state to a later one, between the reactants and the products, among the states that it calculated. In r²SCAN+rVV10 it's from the adsorbed complex to the saddle.", "eV": {"r²SCAN+rVV10": 0.47, "HSE06-D3(BJ)": 0.51, "rev-vdW-DF2": 0.49, "RPBE": 0.43}, "agreement": "The slab's 3 methods with dispersion span 0.04 eV, or 9% of r²SCAN+rVV10's value.", "zero_point_term_to_add_eV": {"r²SCAN+rVV10": -0.03}}, {"quantity": "adsorption energy", "definition": "The energy of the adsorbed complex less that of the reactants apart. It's negative where the gas binds, before it reacts. Only places near the reacting sites were searched.", "eV": {"r²SCAN+rVV10": -0.67, "HSE06-D3(BJ)": -0.79, "rev-vdW-DF2": -0.57, "RPBE": 0.1}, "agreement": "The slab's 3 methods with dispersion agree on the sign, and span 0.22 eV, or 33% of r²SCAN+rVV10's value. RPBE, without dispersion, has the opposite sign to r²SCAN+rVV10.", "zero_point_term_to_add_eV": {"r²SCAN+rVV10": 0.03}}, {"quantity": "reaction energy", "definition": "The energy of the path's end less that of the reactants apart. It's negative where the step releases energy. The product is the minimum in which this path ends, and may not be the lowest.", "eV": {"r²SCAN+rVV10": -1.94, "HSE06-D3(BJ)": -2.02, "rev-vdW-DF2": -1.59, "RPBE": -1.13}, "agreement": "The slab's 3 methods with dispersion agree on the sign, and span 0.43 eV, or 22% of r²SCAN+rVV10's value. RPBE, without dispersion, has the same sign as r²SCAN+rVV10.", "zero_point_term_to_add_eV": {"r²SCAN+rVV10": 0.04}}], "rate_constants": {"about": "log₁₀ of rates in s⁻¹ over one saddle at one site, by harmonic transition-state theory. Each takes its method's energies, and r²SCAN+rVV10's quantum vibrations of the atoms that the zero-point terms cover, with those under 50 cm⁻¹ raised to that. The spread is that of the methods with dispersion. It isn't the whole error, since tunnelling, other paths, anharmonic motion and the other atoms' entropy are left out. None is given where a barrier is too low for the theory, or from a molecule that the method binds by under 3kT. They haven't been checked against measurements, and aren't rates of growth or etching.", "tables": [{"of": "From the gas over the saddle. It's for a free site and an ideal gas at 1 Torr, and holds while adsorbed molecules mostly desorb again. None is given where they would mostly fill the site.", "rates": [{"celsius": 400, "log10_per_second": {"r²SCAN+rVV10": 3.2, "HSE06-D3(BJ)": 3.8, "rev-vdW-DF2": 2.3, "RPBE": -1.5}, "spread_in_decades": 1.5}, {"celsius": 600, "log10_per_second": {"r²SCAN+rVV10": 3.0, "HSE06-D3(BJ)": 3.5, "rev-vdW-DF2": 2.3, "RPBE": -0.6}, "spread_in_decades": 1.2}, {"celsius": 800, "log10_per_second": {"r²SCAN+rVV10": 3.0, "HSE06-D3(BJ)": 3.3, "rev-vdW-DF2": 2.4, "RPBE": 0.0}, "spread_in_decades": 0.9}, {"celsius": 1000, "log10_per_second": {"r²SCAN+rVV10": 2.9, "HSE06-D3(BJ)": 3.3, "rev-vdW-DF2": 2.5, "RPBE": 0.5}, "spread_in_decades": 0.8}]}, {"of": "From the adsorbed complex over the saddle. The molecule can desorb instead, so this doesn't rank gases by how readily they react.", "rates": [{"celsius": 400, "log10_per_second": {"r²SCAN+rVV10": 9.5, "HSE06-D3(BJ)": 9.1, "rev-vdW-DF2": 9.3, "RPBE": null}, "spread_in_decades": 0.4}, {"celsius": 600, "log10_per_second": {"r²SCAN+rVV10": 10.2, "HSE06-D3(BJ)": 10.0, "rev-vdW-DF2": 10.1, "RPBE": null}, "spread_in_decades": 0.2}, {"celsius": 800, "log10_per_second": {"r²SCAN+rVV10": 10.7, "HSE06-D3(BJ)": 10.5, "rev-vdW-DF2": 10.6, "RPBE": null}, "spread_in_decades": 0.2}, {"celsius": 1000, "log10_per_second": {"r²SCAN+rVV10": 11.1, "HSE06-D3(BJ)": 10.9, "rev-vdW-DF2": 11.0, "RPBE": null}, "spread_in_decades": 0.2}]}, {"of": "Backwards from the path's end over the saddle.", "rates": [{"celsius": 400, "log10_per_second": {"r²SCAN+rVV10": 0.2, "HSE06-D3(BJ)": 0.2, "rev-vdW-DF2": 1.9, "RPBE": 1.6}, "spread_in_decades": 1.7}, {"celsius": 600, "log10_per_second": {"r²SCAN+rVV10": 3.2, "HSE06-D3(BJ)": 3.2, "rev-vdW-DF2": 4.5, "RPBE": 4.2}, "spread_in_decades": 1.3}, {"celsius": 800, "log10_per_second": {"r²SCAN+rVV10": 5.0, "HSE06-D3(BJ)": 5.0, "rev-vdW-DF2": 6.1, "RPBE": 5.9}, "spread_in_decades": 1.1}, {"celsius": 1000, "log10_per_second": {"r²SCAN+rVV10": 6.3, "HSE06-D3(BJ)": 6.3, "rev-vdW-DF2": 7.2, "RPBE": 7.0}, "spread_in_decades": 0.9}]}]}, "notes": ["Some of this surface's bare mixed dimers have Si up, as a row's tilts were started alternating. ", "HSE06-D3(BJ)'s values are less sure, since the program warned of the surface before the step, the saddle, the path's end and the adsorbed complex (dispersion reference change)."], "states": {"about": "All of these are r²SCAN+rVV10's, unless a key names another method. An atom's number is its place in the cell, and a bonded neighbour is any atom within about 1.3 times the sum of the covalent radii, which at a saddle can be a mere contact. Energies count from the surface before the step, with any arriving gas far away. An imaginary wavenumber is from DFT's curvature along a direction that the optimiser's model gave, so its size is a lower limit. Stiff vibrations are the harmonic ones above 1300 cm⁻¹, of the atoms around the reacting bonds alone. Bader's charges are left out where their basins were doubtful, and on a slab with covalent bonds between like atoms, where their signs can mislead. Löwdin's are on another scale, and are too positive by the electrons that their orbitals miss, as their mean shows. A slab's gap and edges are those of the whole thin slab at its k-points, surface states and underside included, so they aren't the material's own. Those points omit Γ, so they can overstate even the slab's gap, and serve only to compare states. Where a molecule has no bound empty level, its LUMO is a state of its box. The dipole is the whole cell's, and is positive where its positive end is on top.", "in_order": [{"state": "the surface before the step", "is": "a minimum", "bonded_neighbours_Å": {"Si11": "Si27 2.33, Ge23 2.35, Ge12 2.45", "Ge12": "Si11 2.45, Ge24 2.50, Ge28 2.50"}, "loewdin_charges_e": {"Si11": 0.27, "Ge12": -0.1, "mean of all atoms": 0.04}, "gap_eV": {"r²SCAN+rVV10": 0.8, "HSE06-D3(BJ)": 1.18}, "band_edges_from_the_vacuum_eV": {"r²SCAN+rVV10": {"highest_filled": -5.23, "lowest_empty": -4.44}, "HSE06-D3(BJ)": {"highest_filled": -5.37, "lowest_empty": -4.19}}, "dipole_e_Å": -0.18}, {"state": "the arriving gas", "is": "a molecule of SiCH₆", "lengths_Å": {"Si145–H150": 1.48}, "stiff_vibrations_per_cm": [1457, 1458, 2216, 2217, 2221, 3039, 3117, 3118], "bonded_neighbours_Å": {"Si145": "H152 1.48, H151 1.48, H150 1.48, C146 1.87", "H150": "Si145 1.48"}, "loewdin_charges_e": {"Si145": 0.74, "H150": -0.1, "mean of all atoms": 0.04}, "homo_lumo_gap_eV": {"r²SCAN+rVV10": 8.06, "HSE06-D3(BJ)": 8.33}}, {"state": "the adsorbed complex", "is": "a minimum off the path, the lowest that was found with the gas whole, which may lie at another site", "energy_eV": -0.67, "lengths_Å": {"Si145–H150": 1.57, "H150–Si11": 1.76, "Si145–Si11": 3.07}, "stiff_vibrations_per_cm": [1433, 1437, 1803, 2238, 2254, 3025, 3102, 3121], "bonded_neighbours_Å": {"Si11": "H150 1.76, Si27 2.34, Ge23 2.38, Ge12 2.50", "Si145": "H151 1.48, H152 1.48, H150 1.57, C146 1.85", "H150": "Si145 1.57, Si11 1.76"}, "loewdin_charges_e": {"Si11": 0.25, "Si145": 0.85, "H150": -0.09, "mean of all atoms": 0.03}, "gap_eV": {"r²SCAN+rVV10": 0.78, "HSE06-D3(BJ)": 1.16}, "dipole_e_Å": 0.19}, {"state": "the path's start", "is": "a minimum", "energy_eV": -0.57, "lengths_Å": {"Si145–Ge12": 3.8, "H150–Si11": 1.75, "Si145–H150": 1.56}}, {"state": "the saddle", "is": "a saddle", "energy_eV": -0.2, "lengths_Å": {"Si145–Ge12": 2.94, "H150–Si11": 1.54, "Si145–H150": 2.0}, "angles_deg": {"H150–Si145–Ge12": 92, "Si145–H150–Si11": 90}, "imaginary_wavenumber_per_cm": 187, "stiff_vibrations_per_cm": [1436, 1450, 1945, 2172, 2195, 3028, 3110, 3133], "bonded_neighbours_Å": {"Si11": "H150 1.54, Si27 2.37, Si145 2.52, Ge23 2.38, Ge12 2.69", "Ge12": "Ge28 2.50, Ge24 2.50, Si11 2.69, Si145 2.94", "Si145": "H152 1.49, H151 1.49, C146 1.86, Si11 2.52, Ge12 2.94", "H150": "Si11 1.54"}, "loewdin_charges_e": {"Si11": 0.1, "Ge12": -0.06, "Si145": 0.77, "H150": 0.0, "mean of all atoms": 0.04}, "gap_eV": {"r²SCAN+rVV10": 0.79, "HSE06-D3(BJ)": 1.18}, "dipole_e_Å": 0.16}, {"state": "the path's end", "is": "a minimum", "energy_eV": -1.94, "lengths_Å": {"Si145–Ge12": 2.37, "H150–Si11": 1.49, "Si145–H150": 4.01}, "stiff_vibrations_per_cm": [1447, 1448, 2150, 2193, 2202, 3021, 3098, 3112], "bonded_neighbours_Å": {"Si11": "H150 1.49, Si27 2.35, Ge23 2.39, Ge12 2.44", "Ge12": "Si145 2.37, Si11 2.44, Ge24 2.43, Ge28 2.43", "Si145": "H151 1.49, H152 1.49, C146 1.87, Ge12 2.37", "H150": "Si11 1.49"}, "loewdin_charges_e": {"Si11": 0.19, "Ge12": -0.04, "Si145": 0.65, "H150": -0.05, "mean of all atoms": 0.03}, "gap_eV": {"r²SCAN+rVV10": 0.8, "HSE06-D3(BJ)": 1.18}, "dipole_e_Å": 0.02}]}, "structures": {"about": "Positions in Å of the reacting groups and the atoms that hold them, with the vacuum along +z. The slab is periodic in its plane, so two bonded atoms may be printed a cell apart. The minima and saddles are r²SCAN+rVV10's.", "the path's start": "Si11 8.60 7.74 15.02; Ge12 10.97 7.77 15.78; Ge23 7.80 5.67 14.18; Ge24 11.49 5.92 14.19; Si27 7.85 9.73 14.03; Ge28 11.47 9.49 14.03; Si145 7.87 7.58 17.96; C146 8.69 8.99 18.84; H147 8.72 8.77 19.91; H148 9.71 9.12 18.48; H149 8.14 9.92 18.69; H150 7.65 8.00 16.47; H151 8.63 6.32 17.93; H152 6.46 7.35 18.35", "the saddle": "Si11 8.38 7.72 15.17; Ge12 11.01 7.82 15.76; Ge23 7.79 5.64 14.17; Ge24 11.45 5.92 14.19; Si27 7.90 9.75 14.05; Ge28 11.45 9.53 13.98; Si145 8.81 7.18 17.59; C146 9.04 8.70 18.63; H147 9.01 8.39 19.68; H148 9.99 9.19 18.44; H149 8.23 9.41 18.46; H150 7.45 7.98 16.37; H151 9.90 6.17 17.72; H152 7.56 6.46 17.97", "the path's end": "Si11 8.34 7.76 15.29; Ge12 10.77 7.74 15.41; Ge23 7.82 5.71 14.19; Ge24 11.49 5.81 14.13; Si27 7.85 9.70 14.07; Ge28 11.46 9.57 13.97; Si145 11.73 7.94 17.58; C146 11.48 9.68 18.21; H147 11.88 9.78 19.22; H148 12.01 10.40 17.57; H149 10.43 9.95 18.23; H150 7.82 7.82 16.69; H151 13.17 7.60 17.49; H152 11.06 6.94 18.45"}, "run_times": ["relaxations with the learned potential PET-MAD and D3(BJ) (144 atoms): 67 s on 8 vCPUs (Intel Xeon).", "r²SCAN+rVV10 relaxation in our DFT code, with the learned potential PET-MAD choosing the steps, 10 runs (144 to 152 atoms): 65 to 397 s each on 16 vCPUs (AMD EPYC, Intel Xeon).", "r²SCAN+rVV10 single point in our DFT code, with a search for lower electronic states, 13 runs (144 to 152 atoms): 208 to 876 s each on 16 vCPUs (AMD EPYC, Intel Xeon).", "search for the step's paths with the learned potential PET-MAD and D3(BJ), 2 runs (152 to 166 atoms): 4,478 to 6,701 s each on 16 vCPUs (AMD EPYC).", "r²SCAN+rVV10 relaxation of a molecule in our DFT code, with the learned potential PET-MAD choosing the steps (8 atoms): 19 s on 8 vCPUs (AMD EPYC).", "r²SCAN+rVV10 single point of a molecule in our DFT code, with a search for lower electronic states (8 atoms): 18 s on 8 vCPUs (AMD EPYC).", "r²SCAN+rVV10 search for saddles and their ends in our DFT code, with the learned potential PET-MAD choosing the steps (152 atoms): 3,699 s on 16 vCPUs (AMD EPYC).", "rev-vdW-DF2 single point of a molecule in our DFT code, with a search for lower electronic states (8 atoms): 14 s on 8 vCPUs (AMD EPYC).", "RPBE single point of a molecule in our DFT code, with a search for lower electronic states (8 atoms): 9 s on 8 vCPUs (AMD EPYC).", "HSE06-D3(BJ) single point of a molecule in our DFT code, with a search for lower electronic states (8 atoms): 14 s on 8 vCPUs (AMD EPYC).", "rev-vdW-DF2 single point in our DFT code, with a search for lower electronic states (144 atoms): 111 s on 16 vCPUs (AMD EPYC).", "RPBE single point in our DFT code, with a search for lower electronic states (144 atoms): 87 s on 16 vCPUs (AMD EPYC).", "HSE06-D3(BJ) single point in our DFT code, with a search for lower electronic states (144 atoms): 38 s on one H100.", "rev-vdW-DF2 single points on 3 structures in our DFT code, with a search for lower electronic states (152 atoms): 439 s on 16 vCPUs (AMD EPYC).", "RPBE single points on 3 structures in our DFT code, with a search for lower electronic states (152 atoms): 312 s on 16 vCPUs (AMD EPYC).", "HSE06-D3(BJ) single points on 3 structures in our DFT code, with a search for lower electronic states (152 atoms): 98 s on one H100.", "r²SCAN+rVV10 force constants by finite differences in our DFT code, 4 runs (144 to 152 atoms): 747 to 3,972 s each on 16 vCPUs (AMD EPYC, Intel Xeon).", "r²SCAN+rVV10 force constants by finite differences in our DFT code (8 atoms): 98 s on 8 vCPUs (AMD EPYC)."]}